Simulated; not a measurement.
{"formula": "Y7Ir2S2", "space_group": "Imm2", "property": "plasma frequency and Fermi velocity", "method": {"name": "r²SCAN", "program": "The DFT code and BoltzTraP2 26.3.1", "known_error": "In our tests on 28 metals, its plasma frequencies missed the measured ones by 13% in the median and were mostly too high, most of all in the magnets Fe and FeSn, at 1.7 and 2.6 times the measured."}, "notes": ["BoltzTraP2 interpolated the bands from 372 irreducible k-points. The sums over the Fermi surface are at 300 K, without spin–orbit coupling. The plasma frequency is Drude's, unscreened. All electrons are taken to have one mean free path λ, which isn't calculated. Correlations that make electrons heavier are left out."], "structure": {"cell": {"a": 3.892, "b": 14.951, "c": 9.107}, "sites": [["Y", "2a", 0, 0, 0], ["Y", "4d", 0, 0.1196, 0.3997], ["Y", "4d", 0, 0.3178, 0.6142], ["Y", "4d", 0, 0.3645, 0.2438], ["Ir", "4d", 0, 0.2416, 0.9161], ["S", "2a", 0, 0, 0.6479], ["S", "2b", 0, 0.5, 0.7442]], "relaxed_in": "r²SCAN", "starting_structure": "a calculated one from the Open Quantum Materials Database"}, "values": {"plasma_frequency_eV": 1.4, "rms_fermi_velocity_1e5_m_per_s": 1.84, "resistivity_times_mean_free_path_1e-16_ohm_m2": 51.3, "lowest_plasma_frequency_eV": 0.75, "highest_plasma_frequency_eV": 1.98, "resistivity_times_mean_free_path_along_best_axis_1e-16_ohm_m2": 28.4, "resistivity_times_mean_free_path_along_worst_axis_1e-16_ohm_m2": 134}, "ground_state": {"method": "r²SCAN", "program": "dft", "energy_above_hull_meV_per_atom": 62, "magnetic_order": "none"}, "notes_on_the_results": {"notes": ["The plasma frequency is 1.98 eV along a, 1.16 along b and 0.75 along c, with a root mean square of 1.40. On their own k-mesh, these sums have 0.53 states per eV and atom at the Fermi level.", "The resistivity times λ is 28.4 × 10⁻¹⁶ Ω m² along a, 63.0 along b and 134 along c, with a harmonic mean of 51.3."]}, "run_times": {"this_property": ["r²SCAN single point with band energies, 5 runs (11 atoms, 216 k-points): from 21 s (bands at 60 k-points) to 39 s (bands at 320 k-points) on 16 vCPUs (Intel Xeon), summing to 2.8 min.", "BoltzTraP2, band interpolation and Boltzmann transport, 3 runs (11 atoms, 9 bands): from 2 s (60 irreducible k-points) to 3 s (372 irreducible k-points) on 4 vCPUs (AMD EPYC), summing to 8 s.", "Together these used 46 vCPU-minutes."]}}